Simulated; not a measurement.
{"formula": "RbCu3Se2", "space_group": "P-3m1", "property": "spin–orbit splittings at the band edges", "method": {"name": "r²SCAN with spin–orbit coupling", "program": "dft", "known_error": "In our tests on 11 semiconductors with no atom heavier than tellurium, r²SCAN's split-off energies were typically 5% under the measured ones (in Carrier and Wei, arXiv:cond-mat/0403409), while its gaps are usually too narrow, and its spin splittings have had only one test against measurement (Sakano et al., arXiv:1205.3005)."}, "notes": ["The bands, and so the gap, were made self-consistent with spin–orbit coupling, with no atom moved.", "The crystal has an inversion, which with time reversal keeps every level twofold, so no band's spins are split.", "The remaining notes are on the crystal's structure and ground state.", "r²SCAN+rVV10 puts Cu's and Ag's filled d levels too high, so such a compound's gap is typically 0.6 to 1.1 eV too narrow, and can close."], "caution": "The crystal's structure or ground state is in some doubt; see the notes after the results.", "values": {"r²SCAN_gap_without_the_coupling_eV": 1.41, "r²SCAN_gap_with_the_coupling_eV": 1.36, "valence_top_at": "A", "conduction_bottom_at": "Γ", "valence_spin_splitting_meV": 0, "valence_spin_splitting_coefficient_α_eV_Å": 0, "conduction_spin_splitting_meV": 0, "conduction_spin_splitting_coefficient_α_eV_Å": 0}, "structure": {"cell": {"a": 5.224, "c": 6.627}, "sites": [["Rb", "1a", 0, 0, 0], ["Cu", "3f", 0.5, 0, 0.5], ["Se", "2d", "1/3", "2/3", 0.2403]], "relaxed_in": "r²SCAN+rVV10", "starting_structure": "a calculated one, made by putting other elements into a structure from the Materials Project or the Crystallography Open Database and relaxing it with the learned potential PET-OMat"}, "ground_state": {"method": "r²SCAN+rVV10", "program": "dft", "energy_above_hull_meV_per_atom": 76, "magnetic_order": "none"}, "notes_on_the_results": {"notes": ["Without the coupling, neither edge is a threefold level that lies clear of the other bands, so no split-off energy is given.", "The remaining notes are on the crystal's structure and ground state.", "Another structure of this formula, one built by analogy in space group C2/m, lies 46 meV per atom below the crystal."]}, "run_times": {"this_property": ["r²SCAN single point, 2 runs (6 atoms): 7 s (72 k-points) and 8 s (288 k-points) on 4 vCPUs (Intel Xeon).", "r²SCAN single point with band energies, 2 runs (6 atoms, 72 k-points): 6 s (bands at 26 k-points) and 18 s (bands at 78 k-points) on 4 vCPUs (Intel Xeon).", "r²SCAN+SOC single point with band energies (6 atoms, 72 k-points, with a search for the band edges over many further k-points): 10 s on 16 vCPUs (Intel Xeon).", "Together these used 5.3 vCPU-minutes."]}}